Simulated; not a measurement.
{"material": "ScSn₂ on Cd₂SeTe(001)", "family": "metallic compounds on III–V and II–VI semiconductors", "design": {"semiconductor": "Cd2SeTe", "face": "(001)", "contact": "ScSn2"}, "name": "ScSn₂ on Cd₂SeTe(001)", "semiconductor": "Cd2SeTe", "semiconductor_face": "(001)", "contact": "ScSn2", "contact_structure": "relaxed from COD 2003934", "contact_space_group": "I4_1/amd", "spin": "none, so any magnetic order is left out", "terminating_element": null, "segregated_element": null, "method": "Periodic cells of alternating semiconductor and contact, each with two interfaces and its own orientation of the contact, which takes the strain. The learned potential PET-MAD chose each cell's endings and arrangement. Our DFT code then relaxed all but the semiconductor's middle in r²SCAN (PAW, 480 eV). A barrier joins r²SCAN's Fermi level to the bulk's HSE06 band edges through the electrostatic potential in that middle, with spin–orbit coupling in the valence edge. It and the interface energy are means of the cell's two interfaces. The interface energy is against the bulk semiconductor and the strained contact, whose strain energy is the learned potential's, at the chemical potentials given, which are in the middle of any range that is left free, and against the pure element for any added atoms. That with no reservoir has each cell at the potentials that favour it least, of those that the two crystals allow with the difference between the two mixed elements held as given. A relaxation has settled once its forces are under 0.12 eV/Å and the next step promises under 0.03 eV, or once they are under 0.35 eV/Å and two steps have gained under 0.03 eV.", "check_against_measurements": {"summary": "This method failed its comparison with measurements on such contacts. Against 47 published barriers of cleanly laid contacts on III–V crystals, nearly all pure metals and two on an antimony-covered face, it was 0.30 eV off (root mean square), and 0.19 eV too low on average. The difference between two contacts on one crystal was 0.22 eV off, which is worse than the 0.17 eV of predicting none, though the difference between two semiconductors under one metal did beat that. These compounds, the ordered alloys and interface energies are unchecked. So these values are this method's, and aren't known to be a real contact's.", "properties": {}}, "notes": ["every interface is clean and at 0 K; the search lets the outer 3 to 4 Å of each crystal mix, which for a reactive metal can take up most or all of the contact, as that may be only 11 Å thick", "the search is short and can miss the lowest arrangement, and the barriers have no image lowering or band bending", "the k-mesh is shifted to leave out the zone's centre, so states at a band's very edge aren't sampled; a negative barrier means that the Fermi level lies in the band, and its size is rough", "VASP supplied the band edges' small steps from the k-mesh to the true extrema, and the spin–orbit shift", "the two mixed elements' chemical potentials differ as the energies of formation of CdSe and CdTe do, or as nearly as the contact allows", "Cd₂SeTe is an ordered crystal, which stands for the alloy with equal parts", "a parent compound's calculated gap is 0.2 to 0.4 eV too narrow, so this crystal's is probably narrower than the real alloy's", "the comparison with measurements above has no II–VI crystal; in a separate one, electron barriers on ZnS, ZnTe and CdTe were nearly 0.4 eV too low"], "caution": "Some of these results are doubtful; see the notes after them.", "electron_barrier_eV": -0.15, "hole_barrier_eV": 1.25, "hse06_band_gap_eV": 1.1, "interface_energy_J_per_m2": -0.55, "interface_energy_with_no_reservoir_J_per_m2": 0.44, "values_are": "means over the cells", "cells_without_a_result": 0, "barrier_standard_error_eV": 0.27, "barrier_standard_error_is": "from the difference between a cell's two interfaces", "chemical_potentials_against_the_elements_eV": {"Cd": -0.55, "Se": -0.95, "Te": -0.55, "Sc": -0.85, "Sn": -0.43}, "cells": [{"contact_face": "(001)", "contact_strains_percent": [6.2, 6.2], "area_angstrom2": 40.5, "formula": "Cd16Sc14Se12Sn20Te8", "electron_barrier_eV": -0.09, "hole_barrier_eV": 1.19, "interface_energy_J_per_m2": -0.64, "rough_electron_barriers_at_the_semiconductors_upper_and_lower_faces_from_the_field_in_its_middle_eV": [-0.52, 0.34], "k_mesh": [4, 4, 1], "largest_force_eV_per_angstrom": 0.065, "relaxation_settled": true, "thickest_mixed_layer_angstrom": 0.2, "contact_atoms": 34, "contact_atoms_over_3.6_angstrom_from_the_semiconductors": 26, "structure_from_the_learned_potential": {"lattice_angstrom": [[4.5, 4.501, 0.0], [-4.5, 4.501, 0.0], [-2.641, -2.057, 48.12]], "species": ["Sn", "Sn", "Sn", "Sn", "Sc", "Se", "Sc", "Sc", "Se", "Se", "Cd", "Cd", "Te", "Te", "Cd", "Cd", "Se", "Se", "Cd", "Cd", "Te", "Te", "Cd", "Cd", "Se", "Se", "Cd", "Cd", "Te", "Te", "Cd", "Cd", "Se", "Se", "Cd", "Cd", "Te", "Te", "Cd", "Cd", "Se", "Se", "Se", "Sc", "Sc", "Sc", "Sn", "Sn", "Sn", "Sn", "Sc", "Sc", "Sn", "Sn", "Sn", "Sn", "Sc", "Sc", "Sn", "Sn", "Sn", "Sn", "Sc", "Sc", "Sn", "Sn", "Sn", "Sn", "Sc", "Sc"], "cartesian_positions_angstrom": [[0.262, 2.23, -18.31], [2.537, 4.52, -18.061], [-1.945, 4.465, -18.06], [0.446, 6.753, -17.893], [-1.906, 6.742, -16.162], [0.001, 2.245, -15.589], [-3.756, 4.148, -15.394], [0.741, 4.847, -15.398], [2.92, 4.036, -14.103], [-1.581, 4.956, -14.097], [1.826, 6.747, -13.24], [-2.13, 6.754, -12.056], [-0.226, 2.25, -11.164], [0.286, 6.75, -10.751], [-0.026, 0.131, -9.278], [-0.025, 4.368, -9.276], [2.235, 4.486, -7.803], [-2.266, 4.515, -7.803], [-2.25, 6.751, -6.324], [2.25, 6.751, -6.324], [0.0, 6.751, -4.631], [0.0, 2.25, -4.631], [0.0, 0.0, -2.94], [0.0, 4.501, -2.94], [2.25, 4.501, -1.47], [-2.25, 4.501, -1.47], [-2.25, 6.751, 0.0], [2.25, 6.751, 0.0], [0.0, 6.751, 1.693], [0.0, 2.25, 1.693], [0.0, 0.0, 3.384], [0.0, 4.501, 3.384], [2.25, 4.501, 4.854], [-2.25, 4.501, 4.854], [-2.25, 6.751, 6.324], [2.25, 6.751, 6.324], [-0.001, 6.941, 7.994], [-0.0, 2.073, 8.104], [0.006, 4.546, 9.321], [0.004, 8.899, 10.029], [1.883, 4.681, 11.242], [-1.877, 4.678, 11.24], [-0.002, 7.613, 12.53], [2.061, 2.394, 12.753], [-2.062, 2.405, 12.766], [0.01, 4.9, 13.32], [0.009, 2.465, 15.035], [2.308, 4.784, 15.17], [-2.281, 4.8, 15.174], [0.033, 7.009, 15.481], [0.006, 0.355, 17.328], [0.002, 4.518, 17.451], [-2.305, 2.43, 17.943], [2.314, 2.435, 17.941], [2.245, 4.688, 19.892], [-2.251, 4.691, 19.889], [-0.001, 2.415, 20.33], [0.001, 6.951, 20.321], [0.044, 0.185, 22.644], [0.024, 4.66, 22.631], [-2.225, 2.407, 22.638], [2.303, 2.438, 22.639], [-2.251, 4.695, 24.943], [2.231, 4.698, 24.974], [-0.017, 6.957, 25.361], [-0.017, 2.446, 25.365], [-2.255, 2.396, 27.317], [2.247, 2.487, 27.313], [0.143, 0.19, 27.868], [-0.18, 4.692, 27.89]]}, "structure_relaxed_in_r2scan": {"lattice_angstrom": [[4.5, 4.501, 0.0], [-4.5, 4.501, 0.0], [-2.614, -2.056, 48.147]], "species": ["Sn", "Sn", "Sn", "Sn", "Sc", "Se", "Sc", "Sc", "Se", "Se", "Cd", "Cd", "Te", "Te", "Cd", "Cd", "Se", "Se", "Cd", "Cd", "Te", "Te", "Cd", "Cd", "Se", "Se", "Cd", "Cd", "Te", "Te", "Cd", "Cd", "Se", "Se", "Cd", "Cd", "Te", "Te", "Cd", "Cd", "Se", "Se", "Se", "Sc", "Sc", "Sc", "Sn", "Sn", "Sn", "Sn", "Sc", "Sc", "Sn", "Sn", "Sn", "Sn", "Sc", "Sc", "Sn", "Sn", "Sn", "Sn", "Sc", "Sc", "Sn", "Sn", "Sn", "Sn", "Sc", "Sc"], "cartesian_positions_angstrom": [[0.255, 2.24, -18.322], [2.532, 4.532, -18.064], [-1.967, 4.459, -18.069], [0.418, 6.746, -17.901], [-1.934, 6.748, -16.138], [0.016, 2.248, -15.554], [-3.713, 4.141, -15.403], [0.788, 4.853, -15.4], [2.951, 4.034, -14.107], [-1.552, 4.962, -14.108], [1.781, 6.748, -13.253], [-2.151, 6.749, -12.091], [-0.228, 2.25, -11.141], [0.243, 6.75, -10.731], [-0.025, 0.127, -9.267], [-0.025, 4.372, -9.267], [2.236, 4.488, -7.778], [-2.265, 4.513, -7.778], [-2.25, 6.751, -6.324], [2.25, 6.751, -6.324], [0.0, 6.751, -4.631], [0.0, 2.25, -4.631], [0.0, 0.0, -2.94], [0.0, 4.501, -2.94], [2.25, 4.501, -1.47], [-2.25, 4.501, -1.47], [-2.25, 6.751, 0.0], [2.25, 6.751, 0.0], [0.0, 6.751, 1.693], [0.0, 2.25, 1.693], [0.0, 0.0, 3.384], [0.0, 4.501, 3.384], [2.25, 4.501, 4.854], [-2.25, 4.501, 4.854], [-2.25, 6.751, 6.324], [2.25, 6.751, 6.324], [0.001, 6.96, 7.97], [0.001, 2.099, 8.07], [0.006, 4.567, 9.318], [0.006, 8.935, 10.061], [1.884, 4.687, 11.221], [-1.871, 4.676, 11.221], [0.004, 7.585, 12.494], [2.05, 2.367, 12.734], [-2.04, 2.37, 12.753], [0.008, 4.943, 13.274], [0.013, 2.453, 15.056], [2.323, 4.759, 15.19], [-2.289, 4.781, 15.191], [0.039, 6.974, 15.525], [0.017, 0.371, 17.364], [0.014, 4.474, 17.451], [-2.298, 2.41, 17.933], [2.329, 2.412, 17.94], [2.253, 4.678, 19.905], [-2.26, 4.674, 19.91], [0.0, 2.421, 20.376], [-0.002, 6.948, 20.359], [0.005, 0.199, 22.675], [-0.008, 4.676, 22.649], [-2.26, 2.421, 22.64], [2.273, 2.441, 22.64], [-2.249, 4.69, 24.922], [2.24, 4.69, 24.935], [-0.005, 6.947, 25.366], [-0.007, 2.445, 25.346], [-2.244, 2.422, 27.329], [2.25, 2.456, 27.329], [0.126, 0.192, 27.922], [-0.17, 4.685, 27.915]]}}, {"contact_face": "(001)", "contact_strains_percent": [-5.0, -5.0], "area_angstrom2": 81.0, "formula": "Cd28Sc21Se17Sn29Te17", "electron_barrier_eV": -0.21, "hole_barrier_eV": 1.3, "interface_energy_J_per_m2": -0.47, "rough_electron_barriers_at_the_semiconductors_upper_and_lower_faces_from_the_field_in_its_middle_eV": [-0.53, 0.12], "k_mesh": [4, 4, 1], "largest_force_eV_per_angstrom": 0.095, "relaxation_settled": true, "thickest_mixed_layer_angstrom": 1.9, "contact_atoms": 50, "contact_atoms_over_3.6_angstrom_from_the_semiconductors": 36, "structure_from_the_learned_potential": {"lattice_angstrom": [[9.0, 0.0, 0.0], [0.0, 9.002, 0.0], [-1.13, -4.348, 38.616]], "species": ["Sn", "Sn", "Sn", "Sn", "Sn", "Sn", "Sn", "Sn", "Sn", "Sc", "Sc", "Sc", "Sc", "Sc", "Te", "Te", "Te", "Te", "Te", "Cd", "Cd", "Cd", "Cd", "Se", "Se", "Se", "Se", "Cd", "Cd", "Cd", "Cd", "Te", "Te", "Te", "Te", "Cd", "Cd", "Cd", "Cd", "Se", "Se", "Se", "Se", "Cd", "Cd", "Cd", "Cd", "Te", "Te", "Te", "Te", "Cd", "Cd", "Cd", "Cd", "Se", "Se", "Se", "Se", "Cd", "Cd", "Cd", "Cd", "Te", "Te", "Te", "Te", "Cd", "Cd", "Cd", "Cd", "Sc", "Se", "Se", "Se", "Se", "Se", "Sn", "Sc", "Sc", "Sc", "Sc", "Sn", "Sc", "Sn", "Sn", "Sn", "Sn", "Sn", "Sn", "Sn", "Sn", "Sc", "Sc", "Sc", "Sc", "Sc", "Sn", "Sn", "Sn", "Sn", "Sn", "Sn", "Sn", "Sn", "Sn", "Sn", "Sc", "Sc", "Sc", "Sc", "Sc"], "cartesian_positions_angstrom": [[0.21, 6.662, -15.044], [7.7, 4.111, -15.034], [0.887, 0.471, -15.015], [1.592, 3.27, -15.026], [3.143, 5.835, -15.0], [3.711, 8.766, -14.983], [7.067, 1.132, -14.998], [4.532, 2.684, -14.988], [6.245, 7.169, -14.931], [8.082, 8.485, -12.678], [2.666, 1.384, -12.654], [0.958, 4.994, -12.65], [6.388, 3.093, -12.576], [4.452, 6.871, -12.377], [3.703, 4.06, -11.668], [5.389, 0.524, -11.591], [7.338, 5.812, -11.504], [1.686, 7.688, -11.504], [0.027, 2.246, -11.316], [8.731, 4.5, -9.194], [0.269, 0.052, -9.188], [4.289, 5.391, -9.173], [4.714, 8.097, -9.164], [6.981, 8.968, -7.847], [6.52, 4.464, -7.779], [2.474, 0.039, -7.776], [2.021, 4.533, -7.856], [6.75, 6.751, -6.324], [6.75, 2.25, -6.324], [2.25, 6.751, -6.324], [2.25, 2.25, -6.324], [0.0, 6.751, -4.631], [0.0, 2.25, -4.631], [4.5, 6.751, -4.631], [4.5, 2.25, -4.631], [0.0, 0.0, -2.94], [0.0, 4.501, -2.94], [4.5, 0.0, -2.94], [4.5, 4.501, -2.94], [6.75, 9.002, -1.47], [6.75, 4.501, -1.47], [2.25, 0.0, -1.47], [2.25, 4.501, -1.47], [6.75, 6.751, 0.0], [6.75, 2.25, 0.0], [2.25, 6.751, 0.0], [2.25, 2.25, 0.0], [0.0, 6.751, 1.693], [0.0, 2.25, 1.693], [4.5, 6.751, 1.693], [4.5, 2.25, 1.693], [0.0, 0.0, 3.384], [0.0, 4.501, 3.384], [4.5, 0.0, 3.384], [4.5, 4.501, 3.384], [6.75, 9.002, 4.854], [6.75, 4.501, 4.854], [2.25, 0.0, 4.854], [2.25, 4.501, 4.854], [6.75, 6.751, 6.324], [6.75, 2.25, 6.324], [2.25, 6.751, 6.324], [2.25, 2.25, 6.324], [0.031, 6.781, 8.026], [-0.037, 1.96, 8.142], [4.477, 6.934, 7.986], [4.519, 2.064, 8.166], [4.161, 4.575, 9.345], [0.31, 4.425, 9.408], [7.926, 8.438, 10.088], [5.033, 8.33, 10.493], [6.724, 2.261, 10.19], [6.695, 4.829, 10.719], [2.359, 8.718, 11.016], [2.398, 4.501, 11.632], [8.711, 2.178, 11.958], [5.016, 1.715, 12.15], [8.685, 7.809, 12.879], [2.24, 1.719, 12.789], [2.689, 6.96, 12.875], [8.55, 4.748, 12.881], [4.95, 4.228, 12.863], [5.896, 7.048, 13.065], [7.006, 1.523, 13.932], [2.702, 8.792, 15.296], [0.707, 3.048, 15.3], [0.773, 6.084, 15.396], [6.785, 4.201, 15.312], [3.735, 2.643, 15.374], [3.987, 5.645, 15.398], [8.705, 0.068, 15.677], [5.672, 8.313, 15.678], [7.853, 2.39, 17.72], [4.187, 0.626, 17.882], [0.768, 7.776, 17.974], [6.056, 5.977, 17.736], [2.446, 4.21, 17.776], [8.748, 5.086, 18.414], [5.158, 3.294, 18.423], [1.528, 1.536, 18.518], [6.957, 8.678, 18.553], [3.437, 6.895, 18.551], [6.966, 4.215, 20.535], [3.377, 2.39, 20.618], [8.758, 0.625, 20.63], [5.139, 7.828, 20.782], [1.563, 5.979, 20.539], [0.678, 3.322, 21.201], [6.095, 1.545, 21.117], [2.404, 8.695, 21.152], [7.863, 6.894, 21.177], [4.271, 5.081, 21.191]]}, "structure_relaxed_in_r2scan": {"lattice_angstrom": [[9.0, 0.0, 0.0], [0.0, 9.002, 0.0], [-1.162, -4.359, 38.673]], "species": ["Sn", "Sn", "Sn", "Sn", "Sn", "Sn", "Sn", "Sn", "Sn", "Sc", "Sc", "Sc", "Sc", "Sc", "Te", "Te", "Te", "Te", "Te", "Cd", "Cd", "Cd", "Cd", "Se", "Se", "Se", "Se", "Cd", "Cd", "Cd", "Cd", "Te", "Te", "Te", "Te", "Cd", "Cd", "Cd", "Cd", "Se", "Se", "Se", "Se", "Cd", "Cd", "Cd", "Cd", "Te", "Te", "Te", "Te", "Cd", "Cd", "Cd", "Cd", "Se", "Se", "Se", "Se", "Cd", "Cd", "Cd", "Cd", "Te", "Te", "Te", "Te", "Cd", "Cd", "Cd", "Cd", "Sc", "Se", "Se", "Se", "Se", "Se", "Sn", "Sc", "Sc", "Sc", "Sc", "Sn", "Sc", "Sn", "Sn", "Sn", "Sn", "Sn", "Sn", "Sn", "Sn", "Sc", "Sc", "Sc", "Sc", "Sc", "Sn", "Sn", "Sn", "Sn", "Sn", "Sn", "Sn", "Sn", "Sn", "Sn", "Sc", "Sc", "Sc", "Sc", "Sc"], "cartesian_positions_angstrom": [[0.162, 6.681, -15.061], [7.771, 4.096, -15.03], [0.894, 0.48, -15.001], [1.635, 3.247, -14.998], [3.034, 5.837, -15.005], [3.689, 8.757, -14.976], [7.082, 1.114, -14.987], [4.578, 2.626, -15.051], [6.204, 7.184, -14.963], [8.074, 8.479, -12.676], [2.683, 1.387, -12.658], [0.966, 5.02, -12.66], [6.365, 3.078, -12.589], [4.43, 6.878, -12.438], [3.723, 4.068, -11.649], [5.387, 0.507, -11.573], [7.347, 5.809, -11.494], [1.678, 7.697, -11.51], [0.041, 2.25, -11.296], [8.728, 4.488, -9.216], [0.272, 0.076, -9.203], [4.3, 5.398, -9.161], [4.711, 8.096, -9.141], [6.988, 8.976, -7.816], [6.536, 4.462, -7.744], [2.462, 0.043, -7.749], [2.023, 4.529, -7.828], [6.75, 6.751, -6.324], [6.75, 2.25, -6.324], [2.25, 6.751, -6.324], [2.25, 2.25, -6.324], [0.0, 6.751, -4.631], [0.0, 2.25, -4.631], [4.5, 6.751, -4.631], [4.5, 2.25, -4.631], [0.0, 0.0, -2.94], [0.0, 4.501, -2.94], [4.5, 0.0, -2.94], [4.5, 4.501, -2.94], [6.75, 9.002, -1.47], [6.75, 4.501, -1.47], [2.25, 0.0, -1.47], [2.25, 4.501, -1.47], [6.75, 6.751, 0.0], [6.75, 2.25, 0.0], [2.25, 6.751, 0.0], [2.25, 2.25, 0.0], [0.0, 6.751, 1.693], [0.0, 2.25, 1.693], [4.5, 6.751, 1.693], [4.5, 2.25, 1.693], [0.0, 0.0, 3.384], [0.0, 4.501, 3.384], [4.5, 0.0, 3.384], [4.5, 4.501, 3.384], [6.75, 9.002, 4.854], [6.75, 4.501, 4.854], [2.25, 0.0, 4.854], [2.25, 4.501, 4.854], [6.75, 6.751, 6.324], [6.75, 2.25, 6.324], [2.25, 6.751, 6.324], [2.25, 2.25, 6.324], [0.034, 6.802, 8.006], [-0.016, 1.959, 8.078], [4.478, 6.923, 7.975], [4.522, 2.046, 8.138], [4.168, 4.557, 9.348], [0.25, 4.421, 9.38], [7.89, 8.454, 10.076], [5.062, 8.308, 10.525], [6.722, 2.278, 10.228], [6.696, 4.845, 10.672], [2.398, 8.753, 11.001], [2.405, 4.523, 11.616], [8.735, 2.143, 11.894], [5.009, 1.713, 12.13], [8.686, 7.766, 12.923], [2.272, 1.778, 12.768], [2.688, 6.996, 12.842], [8.488, 4.713, 12.832], [4.921, 4.212, 12.855], [5.914, 6.978, 13.078], [7.026, 1.492, 13.855], [2.674, 8.812, 15.302], [0.697, 3.02, 15.274], [0.652, 6.092, 15.398], [6.791, 4.115, 15.304], [3.736, 2.623, 15.348], [4.008, 5.688, 15.402], [8.65, 0.099, 15.724], [5.637, 8.315, 15.645], [7.852, 2.43, 17.767], [4.196, 0.635, 17.902], [0.763, 7.806, 18.003], [6.056, 5.978, 17.728], [2.43, 4.216, 17.762], [8.744, 5.103, 18.487], [5.143, 3.321, 18.5], [1.537, 1.56, 18.539], [6.955, 8.689, 18.566], [3.417, 6.887, 18.586], [6.961, 4.231, 20.573], [3.378, 2.401, 20.641], [8.767, 0.624, 20.602], [5.15, 7.819, 20.729], [1.553, 5.979, 20.573], [0.666, 3.313, 21.283], [6.107, 1.547, 21.14], [2.403, 8.698, 21.204], [7.869, 6.909, 21.248], [4.248, 5.084, 21.27]]}}], "notes_on_the_results": {"notes": ["in cells 1 and 2 the two interfaces together are rich in the semiconductor's anions, as the search could choose among a face's endings and add atoms; a real contact with fewer to draw on could have another barrier", "at electron barriers under 0.14 eV the Fermi level is inside r²SCAN's own conduction band, whose electrons may hold the barrier up", "in 1 of its 2 cells the two crystals have mixed, so the interface isn't abrupt: the barrier there is that of the mixed layer found, and not of the contact's own crystal and face, and the interface energy includes the heat of that reaction, as far as this thin cell and short search let it go", "the search could add or remove atoms at the chemical potentials given, as if from a reservoir, and the interface energy includes what that gained; had the two crystals been their only source, with pure elements left over or the alloy's proportions shifted, the same cells would give 0.44 J/m², or less if those elements reacted in turn", "along (001) this ordered alloy is a stack of pure planes, and the search tried only three of each face's four endings, so which parent compound's layer meets the contact, and a surplus of up to a plane, may come from that limit or from only a slight preference"]}, "run_times": ["structure search with the learned potential PET-MAD, 2 runs (70 to 112 atoms): 491 to 1,083 s each on 16 vCPUs (AMD EPYC).", "r²SCAN relaxation in our DFT code, 2 runs (70 to 112 atoms): 65 to 130 s each on 16 vCPUs (AMD EPYC, Intel Xeon).", "r²SCAN single point in our DFT code (70 atoms): 233 s on 16 vCPUs (AMD EPYC).", "r²SCAN single point in our DFT code (112 atoms): 235 s on 16 vCPUs (AMD EPYC)."]}